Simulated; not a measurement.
{"formula": "ScRuAl3", "space_group": "Pm-3m", "property": "Mössbauer parameters", "of": {"nucleus": "99Ru"}, "method": {"name": "r²SCAN", "program": "dft", "known_error": "In our tests its isomer shifts missed 11 measured ones by 0.06 mm/s on average, of a range of 1.9."}, "notes": ["The parameters are for atoms at rest. Velocities are for the γ ray of 89.4 keV. The coupling is eQVzz, for the excited level's tabulated quadrupole moment Q of +231 mb (Stone, IAEA, INDC(NDS)-0833, 2021).", "The isomer shift is against Ru metal, from the density at the nucleus by a straight line that is fitted to the measured shifts of 11 sites. Four of those are complex ions, which we calculated in salts of our own choice. We haven't compared this nucleus's calculated couplings with measured ones."], "caution": "Some of these results are doubtful; see the notes after them.", "values": {"sites": {"Ru": {"isomer_shift_mm_per_s": -0.23, "quadrupole_coupling_mm_per_s": 0.11, "Vzz_1e21_V_per_m2": 1.4, "asymmetry": 0, "Vzz_axis": "along ⟨100⟩"}}}, "structure": {"cell": {"a": 6.231}, "sites": [["Sc", "3c", 0, 0.5, 0.5], ["Ru", "3d", 0.5, 0, 0], ["Al", "1b", 0.5, 0.5, 0.5], ["Al", "8g", 0.218, 0.218, 0.218]], "relaxed_in": "r²SCAN", "starting_structure": "a calculated one from the Alexandria database"}, "ground_state": {"method": "r²SCAN", "program": "dft", "energy_above_hull_meV_per_atom": 6, "magnetic_order": "none"}, "notes_on_the_results": {"notes": ["At Ru, a coarser mesh of k-points changes the quadrupole coupling by 0.01 mm/s.", "By Löwdin's projections, Ru's d orbitals hold 7.63 electrons, and dxy + dx²−y² − (dxz + dyz)/2 − dz² is +0.01, with z along the axis of Vzz. These counts move charge from anions to cations, so they compare only between sites with like neighbours, and to about 0.03 electron. A positive imbalance makes Vzz more positive, but uneven p orbitals, which aren't counted, often outweigh it."]}, "run_times": {"this_property": ["r²SCAN single point with electric field gradients, 2 runs (15 atoms): 12 s (500 k-points) and 16 s (864 k-points) on 4 vCPUs (AMD EPYC).", "r²SCAN single point (15 atoms, 500 k-points): 14 s on 4 vCPUs (AMD EPYC).", "Together these used 2.8 vCPU-minutes."]}}